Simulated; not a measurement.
{"subject": "Diffusion of one Pd adatom on Co(10-10)", "series": ["Adatoms on Co(10-10), in which the adatom changes", "Pd adatoms on metals' hcp (10-10) faces, in which the substrate's metal changes"], "substrate": "The cell has Co₆₄ and one adatom, in 10.06 × 8.18 Å at 90°, and is 23.1 Å high. It was cut from the hcp crystal (a = 2.516 Å in RPBE, and r²SCAN+rVV10's c/a of 1.626), with close-packed rows along x, and its lowest 24 atoms are held. In RPBE the slab's moments of over 0.3 μB are all parallel. The clean slab was relaxed in each semilocal method, also from one random shake, which found nothing lower by over 0.02 eV. No other reconstruction was tried, whatever the real face does.", "method": {"RPBE": "Plane-wave PAW in the DFT code, with a cutoff of 420 eV (the middle of a smooth one), 3 × 4 k-points shifted off Γ, Gaussian smearing of 0.15 eV extrapolated to zero, and a dipole correction. Spin is collinear, with a free moment. Each site and saddle is converged to 0.03 eV/Å on DFT's own forces, and each saddle's DFT curvature along its path is negative or nearly zero, unless a doubt says otherwise. Forces had an SCF tolerance of 1e-6 eV an atom, which is looser than the default. Each energy had the default, and the program's search for lower electronic states. In a magnetic slab that search keeps the order of the slab's moments.", "r²SCAN+rVV10": "Converged in the same way at its own lattice constant (-2.1%), with a cutoff of 510 eV. Its points began at RPBE's, and it had no search of its own for other sites or paths.", "search": "The learned potential PET-OMat-S v1.0.0 and then PET-MAD-S v1.6.0, corrected to this case's 36 RPBE points, proposed the structures. From 8 unlike places it found 1 site and traced 2 paths between sites, and 1 exchange with one surface atom, of which DFT followed the lowest if it came within about 0.6 eV of the hops. Every energy here is DFT's, but which sites a saddle joins, and the stability of each point in other directions, rest on that corrected potential.", "left_out": "The energies have no zero-point or thermal part, and no spin–orbit coupling. The cell is neutral, and the surface has no defects but those named."}, "known_errors": ["Against 87 measured barriers on flat faces, mostly of metals, r²SCAN+rVV10's median error is 26% (0.08 eV), more often too high than too low, which misses our mark of 20%. Between cases that share an adatom or a substrate and differ by over 0.1 eV, it has the right order in 169 of 186 pairs, with a mean error of 47% of the mean difference. The measurements have errors too, and those of different laboratories sometimes differ severalfold. On the 67 that all three have, the median errors are 25% in r²SCAN+rVV10, 26% in PBEsol and 19% in RPBE.", "Against 26 measured adsorption energies of metal atoms, nearly all on metals, r²SCAN+rVV10's median error is 26% (0.53 eV; always guessing the measured median gives 15%), and it binds too strongly in 21. That misses our mark of 10%.", "A harder search from other starts, begun on another potential, was made for 24 random cases of this sort. It changed none of 31 barriers by over 0.03 eV, and 2 more had a value in only one of the searches. Rearranged structures are only met by chance, and it met one over 0.1 eV below the usual search's lowest in 1 of those cases. In one its lowest site was 1.6 eV (20%) higher.", "In 15 random cases on flat metals, two more layers with a finer k-mesh and more vacuum changed barriers by a mean of 0.01 eV (2% of their mean size) and at most 0.03 eV, and adsorption energies by a mean of 0.04 eV (1% or less of their mean size) and at most 0.14 eV. In 1 case the larger cell gave no barrier. In one more the two cells' lowest sites were unlike structures, 2.8 eV apart.", "In 11 random cases on flat metals, a wider cell changed barriers by a mean of 0.01 eV (3% of their mean size) and at most 0.07 eV, and adsorption energies by a mean of 0.04 eV (1% of their mean size) and at most 0.11 eV. In one more the two cells' lowest sites were unlike structures, 1.1 eV apart."], "meanings": "An adsorption energy is from the clean slab and the free atom, and is negative where the atom binds. A barrier for hopping is the highest saddle on the lowest route that was found from the adatom's lowest site to a copy of it, less that site's energy. A structure counts as rearranged, and not as a site, if an atom of the slab has left its place, or if the adatom lies over 2 Å below where it would touch the slab from above (by covalent radii). In an exchange the adatom takes a surface atom's place, and that atom becomes the adatom. Its barrier also counts from the lowest site.", "energies_eV": {"barrier for hopping, in the easiest direction": {"RPBE": 0.115, "r²SCAN+rVV10": 0.02}, "barrier for hopping, in any other direction": {"RPBE": 0.834, "r²SCAN+rVV10": 0.903}, "barrier for exchange with a surface atom": {"RPBE": 1.167, "r²SCAN+rVV10": 0.89}, "adsorption energy": {"RPBE": -3.27, "r²SCAN+rVV10": -4.339}, "energy after an exchange, from the adatom's lowest site": {"RPBE": 0.412}}, "rates_per_second": {"about": "At 25, 100, 250 and 400 °C, for crossing one copy of that saddle from the site that its barrier counts from, by transition-state theory with no tunnelling or recrossing. Every method takes RPBE's prefactors, which treat the adatom alone, on a held slab, as a quantum harmonic oscillator. The prefactors haven't been checked against measurements, and an error of 0.1 eV in a barrier changes a rate 49-fold at 25 °C and 5.6-fold at 400 °C.", "hopping, in the easiest direction": {"prefactor": "2.7e12, 2.7e12, 2.7e12, 2.7e12 (from vibrations of 1.5, 2.6 and 4.6 THz at the site, and 1.5 and 4.8 THz across the saddle)", "RPBE": "3.1e10, 7.5e10, 2.1e11, 3.7e11", "r²SCAN+rVV10": "1.2e12, 1.4e12, 1.7e12, 1.9e12"}, "hopping, in any other direction": {"prefactor": "1.5e12, 1.5e12, 1.5e12, 1.5e12 (from vibrations of 1.5, 2.6 and 4.6 THz at the site, and 2.6 and 4.7 THz across the saddle)", "RPBE": "1.2e-2, 8.4e0, 1.4e4, 8.8e5", "r²SCAN+rVV10": "8.4e-4, 9.8e-1, 3.1e3, 2.7e5"}, "exchange with a surface atom": {"prefactor": "2.7e12, 2.7e12, 2.7e12, 2.7e12 (assumed to be that for hopping in the easiest direction, so these rates may be tenfold off or more)", "RPBE": "5.1e-8, 4.7e-4, 1.5e1, 4.9e3", "r²SCAN+rVV10": "2.4e-3, 2.6e0, 7.2e3, 5.8e5"}}, "routes_in_RPBE": {"barrier for hopping, in the easiest direction": "The route runs along the close-packed rows. On the corrected potential the route has 1 move, of 2.5 Å, and advances by (2.5, 0.0) Å.", "barrier for hopping, in any other direction": "The route runs across the close-packed rows. On the corrected potential the route has 1 move, of 4.1 Å, and advances by (0.0, 4.1) Å.", "barrier for exchange with a surface atom": "On the corrected potential the Co atom that is pushed out ends 4.4 Å from where the adatom was, across the close-packed rows."}, "sites_and_saddles_in_RPBE": {"lowest site": {"place": "a long bridge, in the trough", "nearest_neighbours_A": "2 Co at 2.56, 2 Co at 2.57", "height_over_the_clean_slab's_outermost_atom_A": 1.58, "most_displaced_atom_of_the_slab": "Co, by 0.03 Å", "adatom's_Bader_charge_e": -0.27, "adatom's_Hirshfeld_moment_muB_along_the_top_layer's": 0.31, "change_in_the_work_function_eV": -0.23, "atoms_around_the_adatom_A": "Pd 0.00 0.00 0.00; Co 0.00 2.04 -1.55; Co 0.00 -2.04 -1.55; Co -1.28 0.00 -2.23; Co 1.28 0.00 -2.22; Co -2.51 2.04 -1.55; Co -2.51 -2.04 -1.55; Co 2.51 2.04 -1.55; Co 2.51 -2.04 -1.55"}, "saddle of the hop in the easiest direction": {"energy_over_the_lowest_site_eV": 0.115, "place": "a hollow of the trough", "nearest_neighbours_A": "1 Co at 2.40, 4 Co at 2.79", "height_over_the_clean_slab's_outermost_atom_A": 1.58, "most_displaced_atom_of_the_slab": "Co, by 0.20 Å", "adatom's_Bader_charge_e": -0.28, "adatom's_Hirshfeld_moment_muB_along_the_top_layer's": 0.32, "change_in_the_work_function_eV": -0.18, "adatom's_rough_share_of_the_motion_along_the_path": 0.97, "atoms_around_the_adatom_A": "Pd 0.00 0.00 0.00; Co 0.00 0.00 -2.40; Co -1.23 1.99 -1.51; Co 1.24 1.99 -1.51; Co -1.23 -1.99 -1.51; Co 1.24 -1.99 -1.51; Co -2.52 0.00 -2.17; Co 2.52 0.00 -2.17"}, "saddle of the hop in another direction": {"energy_over_the_lowest_site_eV": 0.834, "place": "a short bridge, on a row", "nearest_neighbours_A": "2 Co at 2.40", "height_over_the_clean_slab's_outermost_atom_A": 2.01, "most_displaced_atom_of_the_slab": "Co, by 0.07 Å", "adatom's_Bader_charge_e": -0.21, "adatom's_Hirshfeld_moment_muB_along_the_top_layer's": 0.34, "change_in_the_work_function_eV": -0.29, "adatom's_rough_share_of_the_motion_along_the_path": 0.95, "atoms_around_the_adatom_A": "Pd 0.00 0.00 0.00; Co 1.32 0.00 -2.00; Co -1.32 0.00 -2.00; Co 0.00 -2.03 -2.59; Co 0.00 2.03 -2.59; Co 0.00 0.00 -4.10; Co 2.52 -2.05 -2.65; Co -2.52 -2.05 -2.65; Co 2.52 2.05 -2.65; Co -2.52 2.05 -2.65"}, "saddle of the exchange": {"energy_over_the_lowest_site_eV": 1.167, "nearest_neighbours_A": "1 Co at 2.47, 2 Co at 2.49, 2 Co at 2.84", "height_over_the_clean_slab's_outermost_atom_A": 1.21, "most_displaced_atom_of_the_slab": "Co, by 1.69 Å, with its neighbours 2 Co at 2.24, 1 Pd at 2.47 Å", "adatom's_Bader_charge_e": -0.37, "adatom's_Hirshfeld_moment_muB_along_the_top_layer's": 0.31, "change_in_the_work_function_eV": -0.17, "adatom's_rough_share_of_the_motion_along_the_path": 0.39, "atoms_around_the_adatom_A": "Pd 0.00 0.00 0.00; Co 0.00 -2.46 -0.24; Co -1.30 1.03 -1.86; Co 1.30 1.03 -1.86; Co 2.37 -1.06 -1.14; Co -2.37 -1.06 -1.14; Co 0.00 3.07 -1.14; Co -1.25 -1.08 -3.28; Co 1.25 -1.08 -3.28; Co 1.33 -3.17 -1.89; Co -1.33 -3.17 -1.89; Co -2.51 3.01 -1.20; Co 2.51 3.01 -1.20; Co 0.00 0.96 -4.03"}, "end of the exchange": {"energy_over_the_lowest_site_eV": 0.412, "nearest_neighbours_A": "2 Co at 2.58, 2 Co at 2.59, 1 Co at 2.60, 2 Co at 2.62, 2 Co at 2.69", "height_over_the_clean_slab's_outermost_atom_A": 0.31, "most_displaced_atom_of_the_slab": "Co, by 2.72 Å, with its neighbours 1 Co at 2.26, 2 Co at 2.35, 1 Pd at 2.60 Å", "place": "in the place of the atom that it pushed out", "adatom's_Bader_charge_e": -0.47, "adatom's_Hirshfeld_moment_muB_along_the_top_layer's": 0.29, "change_in_the_work_function_eV": -0.28, "atoms_around_the_adatom_A": "Pd 0.00 0.00 0.00; Co -2.57 -0.02 -0.29; Co 2.57 -0.02 -0.29; Co -1.31 2.03 -0.94; Co 1.31 2.03 -0.94; Co 0.00 -2.39 1.01; Co -1.32 -2.07 -0.90; Co 1.32 -2.07 -0.90; Co -1.27 -0.03 -2.37; Co 1.27 -0.03 -2.37; Co 0.00 2.02 -3.10; Co 0.00 -2.07 -3.11; Co 0.00 3.97 -0.34"}}, "clean_surface": {"work_function_eV": {"RPBE": 4.54, "r²SCAN+rVV10": 4.82}, "top_layer's_d_band_centre_from_the_Fermi_level_eV": {"RPBE": {"Co": -1.37}}, "largest_Hirshfeld_moment_of_an_atom_muB": {"RPBE": 1.88, "r²SCAN+rVV10": 1.96}}, "free_atom": {"moment_muB": {"RPBE": 0.0, "r²SCAN+rVV10": 0.0}}, "run_times": ["r²SCAN+rVV10 relaxation of a bulk metal in the DFT code (2 atoms): 14 s on 8 vCPUs (AMD EPYC).", "r²SCAN+rVV10 relaxation of a clean slab (64 atoms): 392 s on 16 vCPUs (AMD EPYC).", "RPBE relaxation of a bulk metal in the DFT code (2 atoms): 13 s on 8 vCPUs (AMD EPYC).", "RPBE relaxation of a clean slab, 2 runs (64 atoms): 38 to 169 s each on 16 vCPUs (AMD EPYC).", "search for sites and paths on the learned potential PET-OMat-S v1.0.0 (65 atoms): 213 s on 8 vCPUs (AMD EPYC).", "RPBE single points that steer the search in the DFT code, 8 runs (65 atoms): 57 to 124 s each on 16 vCPUs (AMD EPYC).", "search for sites and paths on the learned potential PET-MAD-S v1.6.0, corrected to the DFT points so far, 7 runs (65 atoms): 104 to 418 s each on 8 vCPUs (AMD EPYC, Intel Xeon).", "RPBE points that settle a minimum, and its search for lower states, in the DFT code, 2 runs (65 atoms): 162 to 270 s each on 16 vCPUs (AMD EPYC).", "RPBE points that settle a saddle, and its search for lower states, in the DFT code, 3 runs (65 atoms): 200 to 299 s each on 16 vCPUs (AMD EPYC).", "RPBE single point of a clean slab, with the search for lower states, in the DFT code (64 atoms): 175 s on 16 vCPUs (AMD EPYC).", "RPBE states of a free atom in the DFT code (1 atoms): 18 s on 8 vCPUs (AMD EPYC).", "RPBE single points for the adatom's vibrations in the DFT code, 3 runs (65 atoms): 194 to 314 s each on 16 vCPUs (AMD EPYC).", "r²SCAN+rVV10 single point of a clean slab, with the search for lower states, in the DFT code (64 atoms): 408 s on 16 vCPUs (AMD EPYC).", "r²SCAN+rVV10 states of a free atom in the DFT code (1 atoms): 108 s on 8 vCPUs (AMD EPYC).", "r²SCAN+rVV10 points that settle a minimum, and its search for lower states, in the DFT code (65 atoms): 361 s on 16 vCPUs (AMD EPYC).", "r²SCAN+rVV10 points that settle a saddle, and its search for lower states, in the DFT code, 3 runs (65 atoms): 494 to 1,100 s each on 16 vCPUs (AMD EPYC).", "RPBE points that settle a saddle, and its search for lower states, in the DFT code (65 atoms): 58 s on one H100."]}